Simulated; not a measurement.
{"fragment": "cyclo[C(CHC)CH(O)CHCCHCH]", "formula": "C8H5O", "face": "Ru(10-11)", "about": "Part of a network of reactions for the thermal atomic layer deposition of Ru on itself. The slab was cut from the crystal at rev-vdW-DF2's lattice (a = 2.711, c = 4.276 Å), and is 6.5 Å thick, with its lowest 50% of atoms held. In rev-vdW-DF2 its surface energy is 10% above that of the lowest face that was tried, (0001). In rev-vdW-DF2's tests of this slab with Cl, CO and an adatom, a finer k-mesh than the energies' moved an energy of adsorption by up to 0.02 eV (1.0%), a wider cell (where the site was the same) by 0.008 eV (0.4%), and more held layers by 0.09 eV (4.8%), where the percentages are of those energies' mean size.", "method": "Plane-wave PAW DFT. rev-vdW-DF2 made the structures and vibrations, from starts that learned potentials proposed, and r²SCAN+rVV10, optB88-vdW and RPBE are single points on those structures. optB88-vdW is close kin to rev-vdW-DF2, so their agreement shows little, and RPBE has no dispersion, so it binds large fragments too weakly. A star marks what is adsorbed. Each fragment is alone in its cell on a clean face, where a film that grows is crowded and rough. Energies are electronic, with no zero-point energy unless they say so. The slab is Ru56, with its lowest 28 atoms held, in a cell of 0.93 nm² by 22.5 Å, with a dipole correction. Its k-mesh is 2×2 shifted for structures and 3×3 for energies, which are extrapolated from a Gaussian smearing of 0.2 eV. Each energy had a search for lower electronic states. rev-vdW-DF2's also tested for a magnet, and the other methods have spin only where it found one. Free molecules and solids were relaxed in rev-vdW-DF2 too, in cells and meshes of their own, and each method has one cutoff for them and the slab. Atoms count as bonded within 1.22 times the sum of their covalent radii plus 0.1 Å, and hollows of different stacking aren't told apart. Wavenumbers are with the slab held still, so by the reduced mass the stretch of a bond to one of its atoms is too low, by up to about half where that atom is much the lighter.", "search": "The learned potential PET-MAD relaxed 112 starts, which were made by docking it at random sites. It then tried 96 changes to the lowest. Another learned potential relaxed 144 more starts. DFT relaxed 5 of the proposed structures.", "known_errors": ["Against 9 binding energies of H, O and small molecules on Ru, Rh and Ir, derived from measurements, the mean absolute error was 0.33 eV (29% of the mean size) in rev-vdW-DF2, 0.49 (43%) in r²SCAN+rVV10, 0.33 (29%) in optB88-vdW and 0.29 (25%) in RPBE. In rev-vdW-DF2, all of them were too strong. RPBE's error is mostly that of NH₃ and two alkanes, which it binds too weakly or not at all. In rev-vdW-DF2, 7 differences between them of over 0.2 eV (0.61 on average) were 25% off, and 100% had the right sign. So rev-vdW-DF2 missed our pass mark (0.2 eV and 25%, with differences under 50% off and 85% right in sign). Trends between faces are barely tested. No measured case had a halogen, a precursor or a large ligand, or was on Mo or a compound.", "A random 75 early fragments were searched again, about three times as hard and from another seed. In rev-vdW-DF2 that found a state over 0.1 eV lower (3% of a mean formation energy) in 6 of them, by at most 0.8 eV. The larger ones among them had had about 50 to 65 starts on PET-MAD, where later ones have 112."], "first_starts_that_became_something_else_on_PET-MAD": {"cyclo[C(CHC)C(O)CHCCHCH]* + H*": 14, "CHCCHCHC(CHC)CHO*": 10, "cyclo[C(CHC)(CHO)CHCCHCH]*": 4, "[O][CH]1[CH][C][CH][CH][C]12[C][CH]2*": 3, "others": 16}, "formation_energy_eV": {"reaction": "8 CH4(g) + H2O(g) → cyclo[C(CHC)CH(O)CHCCHCH]* + 14.5 H2(g)", "rev-vdW-DF2": 6.8, "r²SCAN+rVV10": 7.71, "optB88-vdW": 7.04, "RPBE": 10.25, "range": "3.45 eV, 43% of their mean size (0.91 eV without RPBE)", "signs": "agree"}, "in_rev-vdW-DF2": {"bonded": "C to 4 Ru; C to 1 Ru (×4); C to 2 Ru (×2); O to 1 Ru", "bonds_to_the_slab_Å": {"C1–Ru(s)": [2.05, 2.13, 2.17, 2.43], "C2–Ru(s)": [2.18], "C4–Ru(s)": [2.16], "C5–Ru(s)": [2.2], "C7–Ru(s)": [2.22, 2.53], "C9–Ru(s)": [2.08, 2.18], "C10–Ru(s)": [2.2], "O14–Ru(s)": [1.97]}, "own_bonds_Å": {"C1–C2": 1.45, "C2–C4": 1.46, "C4–C5": 1.49, "C5–C7": 1.45, "C7–C9": 1.47, "C9–C10": 1.43, "C4–C12": 1.54, "C10–C12": 1.53, "C12–O14": 1.42}, "bader_charge_e": -1.58, "bader_charges_e": {"C1": -0.55, "C2": -0.08, "C4": -0.1, "C5": -0.12, "C7": -0.16, "C9": -0.27, "C10": -0.12, "C12": 0.53, "O14": -0.94}, "work_function_eV": {"clean": 5.2, "with_it": 4.59}, "d_band_centre_of_the_bonded_atoms_when_clean_eV": -1.38, "largest_move_of_a_slab_atom_Å": 0.17, "wavenumbers_cm-1": "159 178 187 317 338 348 380 406 435 448 451 483 501 522 563 565 661 731 765 791 817 852 873 918 937 965 1040 1108 1115 1160 1201 1211 1243 1274 1288 1310 1327 2838 2845 3009 3011 3014", "poses_and_their_eV_above_it_on_the_structures_mesh": [["C to 4 Ru; C to 1 Ru (×4); C to 2 Ru (×2); O to 1 Ru", 0.0], ["C to 4 Ru; C to 1 Ru (×5); C to 3 Ru; O to 2 Ru", 0.15], ["C to 4 Ru; C to 1 Ru (×5); C to 3 Ru; O to 2 Ru", 0.43], ["C to 3 Ru; C to 1 Ru (×4); C to 2 Ru (×2); O to 1 Ru", 0.69]], "structure_Å": "C1 0.00 0.00 0.98; C2 -0.45 -0.95 1.97; H3 0.27 -1.59 2.50; C4 -1.86 -1.33 2.02; C5 -2.95 -0.34 1.89; H6 -2.79 0.64 2.36; C7 -4.32 -0.77 1.67; H8 -5.12 -0.15 2.13; C9 -4.59 -2.21 1.46; C10 -3.60 -3.14 1.89; H11 -3.89 -4.17 2.13; C12 -2.24 -2.75 2.49; H13 -2.27 -2.79 3.60; O14 -1.32 -3.74 2.06; Ru(s) 1.47 -1.47 -0.28; Ru(s) 1.39 1.19 -0.19; Ru(s) -1.15 -1.50 -0.02; Ru(s) -1.22 1.35 0.03; Ru(s) -3.43 -0.10 -0.25; Ru(s) -6.10 -0.07 0.01; Ru(s) -3.45 -2.87 -0.28; Ru(s) -6.08 -2.79 0.14; Ru(s) -1.16 -4.18 0.15"}, "run_times": ["a search for a fragment's poses with the learned potential PET-MAD (70 atoms): 664 s on 16 vCPUs (Intel Xeon).", "relaxations with a learned potential, and not DFT (70 atoms): 30 s on one shared H100.", "rev-vdW-DF2 relaxation of a slab, 6 runs (56 to 70 atoms): 27 to 117 s each on 16 vCPUs (AMD EPYC, Intel Xeon).", "rev-vdW-DF2 single point on a slab, with a search for lower electronic states, 3 runs (56 to 70 atoms): 19 to 218 s each on 16 vCPUs (AMD EPYC).", "r²SCAN+rVV10 single point on a slab, with a search for lower electronic states, 2 runs (56 to 70 atoms): 134 to 249 s each on 16 vCPUs (AMD EPYC, Intel Xeon).", "optB88-vdW single point on a slab, with a search for lower electronic states, 2 runs (56 to 70 atoms): 45 to 51 s each on 16 vCPUs (AMD EPYC).", "RPBE single point on a slab, with a search for lower electronic states, 2 runs (56 to 70 atoms): 65 to 91 s each on 16 vCPUs (Intel Xeon).", "rev-vdW-DF2 force constants of an adsorbate by finite differences in the DFT code, 3 runs (70 atoms): 440 to 741 s each on 16 vCPUs (AMD EPYC, Intel Xeon)."]}